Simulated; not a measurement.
{"formula": "C16H19NO3", "space_group": "P-1", "property": "relaxed structure and formation energy", "method": {"name": "r²SCAN+rVV10", "program": "dft", "known_error": "On molecular and organic crystals with hydrogen in our tests, none with a Hubbard U, it put 14 formation energies 0.1 eV per atom below their measured enthalpies, and made volumes 5% too small, on average. Its competing phases and elements may have used any of our builds. Put on one zero, their energies agreed within 0.13 meV per atom in nine of ten, but about one magnetic run in fifty ended in another state."}, "notes": ["The hull is built from a list of measured and predicted phases of these elements, in the same method. Most of those were relaxed by a learned potential and then loosely by DFT, which in a few left the potential's cell as it was.", "The formation energy leaves out zero-point energy, which matters with so much hydrogen.", "The cohesive energy is relative to free atoms, and not to free molecules.", "An organic compound can lie far above the hull and still keep, since its bonds change only over high barriers.", "The groups are judged by their atoms' distances, and leave out bonds to metals.", "A label such as C1 counts that element's sites, in the structure's order.", "The formation energy is relative to graphite, H₂ molecules, O₂ molecules and N₂ molecules.", "Our list of phases has no other structure of this formula, so none was compared.", "In a crystal of molecules, the gap in r²SCAN+rVV10 was typically 35 to 45% narrower than by G₀W₀ in our tests."], "structure": {"cell": {"a": 9.169, "b": 9.322, "c": 9.39, "alpha": 103.67, "beta": 116.3, "gamma": 99.12}, "sites": [["C", "2i", 0.0314, 0.1632, 0.1414], ["C", "2i", 0.0404, 0.2473, 0.04], ["C", "2i", 0.0938, 0.6958, 0.0409], ["C", "2i", 0.1099, 0.8626, 0.8374], ["C", "2i", 0.2011, 0.2139, 0.6279], ["C", "2i", 0.1965, 0.3431, 0.7563], ["C", "2i", 0.2205, 0.7072, 0.5698], ["C", "2i", 0.2184, 0.5772, 0.4357], ["C", "2i", 0.235, 0.7196, 0.019], ["C", "2i", 0.2415, 0.8016, 0.9145], ["C", "2i", 0.2938, 0.8491, 0.5379], ["C", "2i", 0.3518, 0.6294, 0.4181], ["C", "2i", 0.3736, 0.566, 0.7685], ["C", "2i", 0.3772, 0.7214, 0.741], ["C", "2i", 0.4445, 0.7948, 0.5401], ["C", "2i", 0.4692, 0.2145, 0.279], ["H", "2i", 0.0892, 0.6311, 0.1214], ["H", "2i", 0.0723, 0.3205, 0.7482], ["H", "2i", 0.1019, 0.6947, 0.5722], ["H", "2i", 0.1323, 0.1142, 0.2013], ["H", "2i", 0.1204, 0.9324, 0.7631], ["H", "2i", 0.1186, 0.2096, 0.4993], ["H", "2i", 0.1506, 0.2674, 0.0231], ["H", "2i", 0.1297, 0.4616, 0.3761], ["H", "2i", 0.1554, 0.1033, 0.638], ["H", "2i", 0.2068, 0.8555, 0.4156], ["H", "2i", 0.2965, 0.3634, 0.8847], ["H", "2i", 0.3305, 0.2282, 0.6502], ["H", "2i", 0.3389, 0.6746, 0.0815], ["H", "2i", 0.3351, 0.9592, 0.6386], ["H", "2i", 0.3948, 0.565, 0.3403], ["H", "2i", 0.3886, 0.2901, 0.2649], ["H", "2i", 0.3922, 0.1, 0.1831], ["H", "2i", 0.4153, 0.0394, 0.9079], ["H", "2i", 0.4698, 0.1338, 0.485], ["O", "2i", 0.2156, 0.4866, 0.7215], ["O", "2i", 0.4628, 0.1533, 0.9629], ["O", "2i", 0.4975, 0.5222, 0.8301], ["N", "2i", 0.3844, 0.8348, 0.8879]], "relaxed_in": "r²SCAN+rVV10", "before_relaxation": {"source": "a measured one from the Crystallography Open Database", "space_group": "P-1", "cell": {"a": 9.297, "b": 9.489, "c": 9.535, "alpha": 104, "beta": 116.03, "gamma": 99.25}, "sites": [["C", "2i", 0.0263, 0.1673, 0.1391], ["C", "2i", 0.0338, 0.2488, 0.0394], ["C", "2i", 0.0977, 0.6959, 0.0386], ["C", "2i", 0.1119, 0.8589, 0.8386], ["C", "2i", 0.2036, 0.2193, 0.6304], ["C", "2i", 0.2047, 0.348, 0.7595], ["C", "2i", 0.2222, 0.7042, 0.5732], ["C", "2i", 0.2228, 0.5779, 0.4409], ["C", "2i", 0.236, 0.7201, 0.0159], ["C", "2i", 0.2416, 0.7998, 0.9133], ["C", "2i", 0.2918, 0.8436, 0.5401], ["C", "2i", 0.3528, 0.632, 0.4241], ["C", "2i", 0.3762, 0.5687, 0.7691], ["C", "2i", 0.3764, 0.7211, 0.7414], ["C", "2i", 0.441, 0.794, 0.5432], ["C", "2i", 0.4726, 0.2137, 0.2788], ["H", "2i", 0.0933, 0.6409, 0.1084], ["H", "2i", 0.0991, 0.3197, 0.7625], ["H", "2i", 0.1128, 0.695, 0.5716], ["H", "2i", 0.1162, 0.1291, 0.1926], ["H", "2i", 0.118, 0.9173, 0.7722], ["H", "2i", 0.1226, 0.2139, 0.5188], ["H", "2i", 0.1287, 0.267, 0.0243], ["H", "2i", 0.1444, 0.4783, 0.381], ["H", "2i", 0.1713, 0.1229, 0.6454], ["H", "2i", 0.214, 0.8476, 0.4306], ["H", "2i", 0.2996, 0.3646, 0.8707], ["H", "2i", 0.3161, 0.2372, 0.6429], ["H", "2i", 0.326, 0.6824, 0.0701], ["H", "2i", 0.326, 0.9414, 0.6302], ["H", "2i", 0.3844, 0.578, 0.3501], ["H", "2i", 0.4015, 0.282, 0.2702], ["H", "2i", 0.4026, 0.1111, 0.1937], ["H", "2i", 0.4141, 0.0632, 0.9071], ["H", "2i", 0.486, 0.1404, 0.4831], ["O", "2i", 0.2207, 0.4886, 0.7244], ["O", "2i", 0.4668, 0.1553, 0.9673], ["O", "2i", 0.4979, 0.526, 0.8256], ["N", "2i", 0.3826, 0.8347, 0.8855]]}}, "values": {"formation_energy_eV_per_atom": -0.134, "energy_above_hull_meV_per_atom": 234, "cohesive_energy_eV_per_atom": 4.78, "band_gap_eV": 3.78, "gap_is_direct": false, "least_direct_gap_eV": 3.83, "density_g_per_cm3": 1.36, "volume_Å3_per_atom": 8.54, "magnetic_order": "none", "covalent_groups_of_non_metals_per_formula_unit": {"C16H19NO3": 1}, "dimensions_of_bonding": 0, "is_polar": false, "nearest_neighbours_Å": {"H–O": 0.99, "C–H": 1.08, "C–O": 1.21, "C–C": 1.34, "C–N": 1.44}, "neighbours": {"C1, C2, C3, C4 and C9": "1 H at 1.08 Å and 2 C at 1.39 Å (C–C–C 119 to 121°)", "C5": "3 H at 1.09 Å and 1 C at 1.51 Å", "C6": "2 H at 1.09 Å (110° apart), 1 O at 1.45 Å and 1 C at 1.51 Å (O–C–C 111°)", "C7 and C15": "1 H at 1.09 Å and 3 C at 1.52 to 1.57 Å", "C8 and C12": "1 H at 1.08 Å and 2 C (1 at 1.34 and 1 at 1.52 Å) (C–C–C 107 to 108°)", "C10": "2 C at 1.39 Å and 1 N at 1.44 Å", "C11 and C16": "2 H at 1.09 Å (109 to 110° apart) and 2 C at 1.54 to 1.56 Å (C–C–C 94 to 103°)", "C13": "2 O at 1.21 and 1.33 Å (124° apart) and 1 C at 1.53 Å", "C14": "1 N at 1.49 Å and 3 C (1 at 1.53, 1 at 1.55 and 1 at 1.57 Å)", "H1, H2, H3, H4, H5, H6, H7, H8, H9, H10, H11, H12, H13, H14, H15, H16, H17 and H19": "1 C at 1.08 to 1.09 Å", "H18": "1 O at 0.99 Å, facing 1 N at 1.83 Å (O–H···N 158°)", "O1": "2 C at 1.33 and 1.45 Å (116° apart)", "O2": "1 H at 0.99 Å and 1 N at 1.44 Å", "O3": "1 C at 1.21 Å", "N": "2 C at 1.44 and 1.49 Å and 1 O at 1.44 Å"}, "lowest_mixture_of_other_formulas": [{"formula": "C", "share_of_atoms": 0.346}, {"formula": "CH4", "space_group": "I-43m", "share_of_atoms": 0.321, "formation_energy_eV_per_atom": -0.258, "structure_is_from": "the Materials Project"}, {"formula": "NH3·H2O", "space_group": "Pbca", "share_of_atoms": 0.179, "formation_energy_eV_per_atom": -0.675}, {"formula": "H2O", "space_group": "R-3", "share_of_atoms": 0.154, "formation_energy_eV_per_atom": -1.067, "structure_is_from": "the Materials Project"}], "energy_above_that_mixture_meV_per_atom": 234}, "measured": ["Measured at 103 K: a = 9.297 Å, b = 9.489 Å, c = 9.535 Å, α = 104.00°, β = 116.03° and γ = 99.25° (Journal of the American Chemical Society, 2008; COD 4108351). The relaxed volume is 4.5% smaller. In the measured cell, the relaxed fractional coordinates put every atom but H within 0.08 Å of its measured place, and every H within 0.23 Å. A measured place of H is often rough, above all where it was found with X-rays, which hardly see H and put it too near the atom that it is bonded to."], "notes_on_the_results": {"notes": ["DFT reaches this structure both by itself and after a learned potential has taken the relaxation's first steps. No distortion of lower symmetry was looked for, except any that an order of spins or orbitals brings, so the crystal may be unstable against one.", "The strongest bonds, judged by their lengths, form separate C₁₆H₁₉O₃N groups, and the shortest contact between those is H–N at 1.83 Å. Between atoms other than H it is O–N at 2.78 Å.", "No moments survive from a start with parallel spins.", "The band gap is indirect, from the zone-boundary point k = (0.5, −0.5, 0) to a point near k = (0.03, 0.22, 0.02). The least direct gap lies at a point near k = (0, 0.27, −0.02). Here k is in the reciprocal axes of the conventional cell."]}, "run_times": {"relaxation_and_ground_state": ["The learned potential PET-MAD, first guess at the structure, which DFT may not use (78 atoms): 64 s on 4 vCPUs (AMD EPYC).", "r²SCAN+rVV10 single point, 2 runs (78 atoms, spin-polarised): 14 s (18 k-points) and 25 s (3×3×3 k-mesh) on 16 vCPUs (AMD EPYC).", "r²SCAN+rVV10 relaxation, 3 runs (78 atoms): from 22 s (12 k-points, 12 steps) to 30 s (18 k-points, 13 steps) on 16 vCPUs (AMD EPYC), summing to 75 s.", "r²SCAN+rVV10 single point with band energies, 3 runs (78 atoms, 3×3×3 k-mesh): from 15 s (bands at 15 k-points) to 33 s (bands at 97 k-points) on 16 vCPUs (AMD EPYC), summing to 67 s.", "Together these used 53 vCPU-minutes."]}}